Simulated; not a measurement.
{"formula": "Mg6PdAg5", "space_group": "P2/m", "property": "orbital make-up of the electronic states", "method": {"name": "r²SCAN, with Löwdin's projections of the states", "program": "our DFT code", "known_error": "In our tests on 61 crystals, our DFT code and VASP agreed within 0.05 eV on a centre and 1 point on a share nine times in ten, but another choice of orbitals often changes a share by 10 to 60% of itself, and typically moves a centre by 0.1 eV, or by 0.3 for an early metal's d and 0.7 for a metal's p."}, "notes": ["Our DFT code projects the states on free atoms' orbitals, made orthogonal by Löwdin's method, and our own script averages over energy, so counts and shares are approximate.", "A shell's centre is the mean energy of the middle 80% of its filled states, over all its element's atoms, and its marks are the means around their 10% and 90% points. Its count includes its share of the bonds, so a formally empty shell has one too.", "Energies are from the Fermi level, and states are counted down to −12 eV. A shell may have gaps between its marks, so its centre is a mean and needn't be a level. Weight in a distant band can pull a mark far out, and the centre too.", "Densities of states are of both spins, and are converged to about 5%, except beside narrow peaks and in dips. Those at the Fermi level are averaged over about 0.1 eV, so beside a steep edge they take in its tail."], "caution": "Some of these results are doubtful; see the notes after them.", "structure": {"cell": {"a": 4.614, "b": 6.61, "c": 7.301, "beta": 108.2}, "sites": [["Mg", "2i", 0, 0.241, 0], ["Mg", "4o", 0.3381, 0.2454, 0.6755], ["Pd", "1d", 0.5, 0, 0], ["Ag", "1e", 0.5, 0.5, 0], ["Ag", "2m", 0.1682, 0, 0.3371], ["Ag", "2n", 0.1684, 0.5, 0.3377]], "relaxed_in": "r²SCAN", "starting_structure": "a calculated one from the Alexandria database"}, "values": {"filled_shells": {"Pd 4d": {"electrons_per_atom": 9.7, "centre_eV": -3.03, "lower_mark_eV": -4.0, "upper_mark_eV": -2.1}, "Ag 4d": {"electrons_per_atom": 9.9, "centre_eV": -5.38, "lower_mark_eV": -6.0, "upper_mark_eV": -4.6}}, "states_at_the_fermi_level_per_eV_per_atom": 0.29, "mean_states_per_eV_per_atom_in_ranges_from_the_fermi_level": {"−1.5 to 0 eV": 0.32, "−0.3 to 0 eV": 0.3, "0 to 0.3 eV": 0.28, "0 to 1.5 eV": 0.25}, "shares_at_the_fermi_level_percent": {"Ag 4d": 4, "Pd 4d": 4, "the rest": 92}, "states_at_the_fermi_level_per_eV_per_atom_of_its_element": {"Pd 4d": 0.13, "Ag 4d": 0.028}}, "ground_state": {"method": "r²SCAN", "program": "our DFT code", "energy_above_hull_meV_per_atom": 1, "magnetic_order": "none"}, "notes_on_the_results": {"notes": ["Within 1.5 eV of the Fermi level the density of states, per eV and atom and averaged over about 0.1 eV, is highest (0.34) at −0.80 eV. Within 1.5 eV of the Fermi level it is lowest (0.22) at +1.05 eV.", "The rest of the states lies in shells that aren't named, such as most elements' outer s, or in no orbital, as between the atoms. At the Fermi level it is so large that the named shells are a poor description. Most metals' empty p shells aren't projected on, so their neighbours' counts and shares take in part of that weight.", "The remaining notes are on the crystal's structure and ground state.", "The crystal's structure is within 0.1 Å of space group Cmmm."]}, "run_times": {"this_property": ["Our DFT code, r²SCAN single point with density of states (12 atoms, 240 k-points, 1,500-point k-mesh for the density of states): 41 s on 16 vCPUs (AMD EPYC)."]}}